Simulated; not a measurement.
{"formula": "C16H9N3O2", "space_group": "Cc", "property": "electric field gradients and quadrupole couplings", "method": {"name": "r²SCAN+rVV10", "program": "dft", "known_error": "In our tests on 74 crystals, 83 quadrupole couplings of various elements lay typically 10% from the measured ones, and within 25% four times in five, though small ones can be far off."}, "notes": ["The gradients are for atoms at rest. Vzz is the tensor's principal value of largest size. A coupling is the size of eQVzz/h, for the isotope's tabulated quadrupole moment Q (Stone, IAEA, INDC(NDS)-0833, 2021). A site's number counts its element's sites in the structure's order.", "Our tests had no ²H, and no ¹⁴N in a molecule. Where water or a CH₃, NH₃ or NH₄ group turns, a measured coupling is an average, and can be far smaller.", "The remaining notes are on the crystal's structure and ground state.", "In a crystal of molecules, the gap in r²SCAN+rVV10 was typically 35 to 45% narrower than by G₀W₀ in our tests."], "values": {"sites": {"C1": {"Vzz_1e21_V_per_m2": 3.0, "asymmetry": 0.25}, "C2": {"Vzz_1e21_V_per_m2": 3.18, "asymmetry": 0.27}, "C3": {"Vzz_1e21_V_per_m2": -3.13, "asymmetry": 0.63}, "C4": {"Vzz_1e21_V_per_m2": -2.65, "asymmetry": 0.06}, "C5": {"Vzz_1e21_V_per_m2": 4.06, "asymmetry": 0.24}, "C6": {"Vzz_1e21_V_per_m2": -1.75, "asymmetry": 0.68}, "C7": {"Vzz_1e21_V_per_m2": 2.43, "asymmetry": 0.52}, "C8": {"Vzz_1e21_V_per_m2": 3.64, "asymmetry": 0.2}, "C9": {"Vzz_1e21_V_per_m2": 4.32, "asymmetry": 0.16}, "C10": {"Vzz_1e21_V_per_m2": 2.48, "asymmetry": 0.36}, "C11": {"Vzz_1e21_V_per_m2": 3.72, "asymmetry": 0.12}, "C12": {"Vzz_1e21_V_per_m2": 3.41, "asymmetry": 0.11}, "C13": {"Vzz_1e21_V_per_m2": 3.34, "asymmetry": 0.12}, "C14": {"Vzz_1e21_V_per_m2": 3.22, "asymmetry": 0.01}, "C15": {"Vzz_1e21_V_per_m2": 2.92, "asymmetry": 0.1}, "C16": {"Vzz_1e21_V_per_m2": 2.94, "asymmetry": 0.1}, "H1": {"Vzz_1e21_V_per_m2": 2.82, "asymmetry": 0.07, "isotope": "2H", "quadrupole_coupling_size_MHz": 0.195, "highest_NQR_line_MHz": 0.149}, "H2": {"Vzz_1e21_V_per_m2": 2.76, "asymmetry": 0.08, "isotope": "2H", "quadrupole_coupling_size_MHz": 0.191, "highest_NQR_line_MHz": 0.147}, "H3": {"Vzz_1e21_V_per_m2": 2.67, "asymmetry": 0.03, "isotope": "2H", "quadrupole_coupling_size_MHz": 0.185, "highest_NQR_line_MHz": 0.14}, "H4": {"Vzz_1e21_V_per_m2": 2.83, "asymmetry": 0.04, "isotope": "2H", "quadrupole_coupling_size_MHz": 0.196, "highest_NQR_line_MHz": 0.149}, "H5": {"Vzz_1e21_V_per_m2": 2.88, "asymmetry": 0.04, "isotope": "2H", "quadrupole_coupling_size_MHz": 0.199, "highest_NQR_line_MHz": 0.151}, "H6": {"Vzz_1e21_V_per_m2": 2.88, "asymmetry": 0.05, "isotope": "2H", "quadrupole_coupling_size_MHz": 0.199, "highest_NQR_line_MHz": 0.152}, "H7": {"Vzz_1e21_V_per_m2": 2.75, "asymmetry": 0.06, "isotope": "2H", "quadrupole_coupling_size_MHz": 0.19, "highest_NQR_line_MHz": 0.145}, "H8": {"Vzz_1e21_V_per_m2": 2.92, "asymmetry": 0.05, "isotope": "2H", "quadrupole_coupling_size_MHz": 0.202, "highest_NQR_line_MHz": 0.154}, "H9": {"Vzz_1e21_V_per_m2": 2.88, "asymmetry": 0.06, "isotope": "2H", "quadrupole_coupling_size_MHz": 0.199, "highest_NQR_line_MHz": 0.152}, "O1": {"Vzz_1e21_V_per_m2": -18.5, "asymmetry": 0.28, "isotope": "17O", "quadrupole_coupling_size_MHz": 11.4, "highest_NQR_line_MHz": 3.38}, "O2": {"Vzz_1e21_V_per_m2": -17.9, "asymmetry": 0.22, "isotope": "17O", "quadrupole_coupling_size_MHz": 11.1, "highest_NQR_line_MHz": 3.29}, "N1": {"Vzz_1e21_V_per_m2": -5.02, "asymmetry": 0.56, "Vzz_axis": "at 89° to its shortest bond (to C)", "isotope": "14N", "quadrupole_coupling_size_MHz": 2.48, "highest_NQR_line_MHz": 2.21}, "N2": {"Vzz_1e21_V_per_m2": -9.22, "asymmetry": 0.7, "Vzz_axis": "at 45° to its shortest bond (to N)", "isotope": "14N", "quadrupole_coupling_size_MHz": 4.56, "highest_NQR_line_MHz": 4.22}, "N3": {"Vzz_1e21_V_per_m2": -9.65, "asymmetry": 0.12, "Vzz_axis": "at 65° to its shortest bond (to N)", "isotope": "14N", "quadrupole_coupling_size_MHz": 4.77, "highest_NQR_line_MHz": 3.72}}}, "structure": {"cell": {"a": 23.743, "b": 6.19, "c": 8.066, "beta": 94.73}, "sites": [["C", "4a", 0, 0.0816, 0], ["C", "4a", 0.0196, 0.3989, 0.8366], ["C", "4a", 0.037, 0.2381, 0.9496], ["C", "4a", 0.1437, 0.2505, 0.9539], ["C", "4a", 0.1579, 0.2652, 0.7803], ["C", "4a", 0.1834, 0.2359, 0.0886], ["C", "4a", 0.2199, 0.2592, 0.7626], ["C", "4a", 0.2382, 0.2656, 0.6027], ["C", "4a", 0.2443, 0.2379, 0.0742], ["C", "4a", 0.2603, 0.2458, 0.9005], ["C", "4a", 0.2955, 0.2632, 0.5799], ["C", "4a", 0.3176, 0.2404, 0.8754], ["C", "4a", 0.3352, 0.2517, 0.7161], ["C", "4a", 0.4258, 0.2545, 0.3189], ["C", "4a", 0.4441, 0.4124, 0.4341], ["C", "4a", 0.4638, 0.1002, 0.27], ["H", "4a", 0.0152, 0.0422, 0.5875], ["H", "4a", 0.0491, 0.4782, 0.3031], ["H", "4a", 0.207, 0.2707, 0.4963], ["H", "4a", 0.3085, 0.2686, 0.4546], ["H", "4a", 0.3475, 0.2263, 0.9839], ["H", "4a", 0.3799, 0.2511, 0.6978], ["H", "4a", 0.382, 0.2517, 0.2682], ["H", "4a", 0.4148, 0.4673, 0.973], ["H", "4a", 0.4503, 0.0227, 0.6795], ["O", "4a", 0.1228, 0.2799, 0.6615], ["O", "4a", 0.279, 0.2332, 0.1946], ["N", "4a", 0.0936, 0.2354, 0.0221], ["N", "4a", 0.1027, 0.2133, 0.1897], ["N", "4a", 0.1568, 0.2147, 0.2295]], "relaxed_in": "r²SCAN+rVV10", "starting_structure": "a measured one from the Crystallography Open Database"}, "ground_state": {"method": "r²SCAN+rVV10", "program": "dft", "energy_above_hull_meV_per_atom": 298, "magnetic_order": "none"}, "notes_on_the_results": {"notes": ["By Löwdin's projections, N1's p orbital along the axis of Vzz holds 1.41 electrons, and the two across it 1.15 each on average; N2's p orbital along the axis of Vzz holds 1.46 electrons, and the two across it 1.05 each on average; N3's p orbital along the axis of Vzz holds 1.54 electrons, and the two across it 1.08 each on average. These counts move charge from anions to cations, so they compare only between sites with like neighbours, and to about 0.03 electron. In our tests such counts followed large changes of a gradient, but not always those of about 10%.", "The remaining notes are on the crystal's structure and ground state.", "Its volume ends 7% smaller than in the measured structure from which it began. The calculation leaves out thermal and zero-point expansion."]}, "run_times": {"this_property": ["r²SCAN+rVV10 single point with electric field gradients (60 atoms, 72 k-points): 20 s on 16 vCPUs (AMD EPYC).", "r²SCAN+rVV10 single point (60 atoms, 72 k-points): 97 s on 16 vCPUs (Intel Xeon).", "Together these used 31 vCPU-minutes."]}}